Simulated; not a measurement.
{"formula": "Y3HfPd12", "space_group": "P4/mmm", "property": "plasma frequency and Fermi velocity", "method": {"name": "r²SCAN", "program": "The DFT code and BoltzTraP2 26.3.1", "known_error": "In our tests on 28 metals, its plasma frequencies missed the measured ones by 13% in the median and were mostly too high, most of all in the magnets Fe and FeSn, at 1.7 and 2.6 times the measured."}, "notes": ["BoltzTraP2 interpolated the bands from 90 irreducible k-points. The sums over the Fermi surface are at 300 K, without spin–orbit coupling. The plasma frequency is Drude's, unscreened. All electrons are taken to have one mean free path λ, which isn't calculated. Correlations that make electrons heavier are left out."], "structure": {"cell": {"a": 4.063, "c": 16.28}, "sites": [["Y", "1a", 0, 0, 0], ["Y", "2g", 0, 0, 0.2523], ["Hf", "1b", 0, 0, 0.5], ["Pd", "1c", 0.5, 0.5, 0], ["Pd", "1d", 0.5, 0.5, 0.5], ["Pd", "2h", 0.5, 0.5, 0.2548], ["Pd", "4i", 0, 0.5, 0.1271], ["Pd", "4i", 0, 0.5, 0.3827]], "relaxed_in": "r²SCAN", "starting_structure": "a calculated one from the Alexandria database"}, "values": {"plasma_frequency_eV": 3.83, "rms_fermi_velocity_1e5_m_per_s": 6.23, "resistivity_times_mean_free_path_1e-16_ohm_m2": 22.4, "lowest_plasma_frequency_eV": 3.72, "highest_plasma_frequency_eV": 3.89, "resistivity_times_mean_free_path_along_best_axis_1e-16_ohm_m2": 20.3, "resistivity_times_mean_free_path_along_worst_axis_1e-16_ohm_m2": 28.2}, "ground_state": {"method": "r²SCAN", "program": "dft", "energy_above_hull_meV_per_atom": 1, "magnetic_order": "none"}, "notes_on_the_results": {"notes": ["The plasma frequency is 3.89 eV in the ab plane and 3.72 along c, with a root mean square of 3.83. On their own k-mesh, these sums have 0.24 states per eV and atom at the Fermi level.", "The resistivity times λ is 20.3 × 10⁻¹⁶ Ω m² in the ab plane and 28.2 along c, with a harmonic mean of 22.4."]}, "run_times": {"this_property": ["r²SCAN single point with band energies, 3 runs (16 atoms, 196 k-points): from 9 s (bands at 40 k-points) to 43 s (bands at 320 k-points) on 16 vCPUs, summing to 73 s.", "BoltzTraP2, band interpolation and Boltzmann transport, 2 runs (16 atoms, 9 bands): 8 s (40 irreducible k-points) and 10 s (90 irreducible k-points) on 4 vCPUs (AMD EPYC).", "Together these used 21 vCPU-minutes."]}}